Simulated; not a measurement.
{"formula": "Mg3Zn3As4", "space_group": "Cm", "property": "orbital make-up of the electronic states", "method": {"name": "r²SCAN, with Löwdin's projections of the states", "program": "our DFT code", "known_error": "In our tests on 61 crystals, our DFT code and VASP agreed within 0.05 eV on a centre and 1 point on a share nine times in ten, but another choice of orbitals often changes a share by 10 to 60% of itself, and typically moves a centre by 0.1 eV, or by 0.3 for an early metal's d and 0.7 for a metal's p."}, "notes": ["Our DFT code projects the states on free atoms' orbitals, made orthogonal by Löwdin's method, and our own script averages over energy, so counts and shares are approximate.", "A shell's centre is the mean energy of the middle 80% of its filled states, over all its element's atoms, and its marks are the means around their 10% and 90% points. Its count includes its share of the bonds, so a formally empty shell has one too.", "In our tests against measurement (in arXiv:1505.05245 and arXiv:2007.11150), r²SCAN put the d states of Zn and Cd 1.6 to 3.2 eV too high.", "Energies are from the valence-band top, and states are counted down to −17 eV. A shell may have gaps between its marks, so its centre is a mean and needn't be a level. Weight in a distant band can pull a mark far out, and the centre too.", "The shares of the highest filled and the lowest empty state are means over any states that are degenerate with them. Those within 0.3 eV can differ, since a flatter band nearby can outweigh that state."], "caution": "Some of these results are doubtful; see the notes after them.", "values": {"filled_shells": {"Zn 3d": {"electrons_per_atom": 10.0, "centre_eV": -7.21, "lower_mark_eV": -7.4, "upper_mark_eV": -6.8}, "As 4s": {"electrons_per_atom": 1.8, "centre_eV": -10.89, "lower_mark_eV": -11.6, "upper_mark_eV": -7.2}, "As 4p": {"electrons_per_atom": 4.9, "centre_eV": -2.56, "lower_mark_eV": -5.2, "upper_mark_eV": -0.9}}, "shares_within_0.3_eV_of_the_valence_band_top_percent": {"As 4p": 92, "Zn 3d": 3, "the rest": 5}, "shares_within_0.3_eV_of_the_conduction_band_bottom_percent": {"As 4s": 12, "As 4p": 8, "the rest": 80}, "shares_of_the_highest_filled_state_percent": {"As 4p": 93, "Zn 3d": 3, "the rest": 4}, "shares_of_the_lowest_empty_state_percent": {"As 4s": 38, "As 4p": 1, "the rest": 60}}, "structure": {"cell": {"a": 14.36, "b": 4.204, "c": 7.336, "beta": 99.7}, "sites": [["Mg", "2a", 0, 0, 0], ["Mg", "2a", 0.1414, 0, 0.3917], ["Mg", "2a", 0.4977, 0, 0.5275], ["Zn", "2a", 0.3528, 0, 0.1363], ["Zn", "2a", 0.6594, 0, 0.8981], ["Zn", "2a", 0.848, 0, 0.6285], ["As", "2a", 0.1819, 0, 0.0656], ["As", "2a", 0.4167, 0, 0.8217], ["As", "2a", 0.6788, 0, 0.5797], ["As", "2a", 0.9277, 0, 0.3213]], "relaxed_in": "r²SCAN", "starting_structure": "a calculated one from the Alexandria database"}, "ground_state": {"method": "r²SCAN", "program": "our DFT code", "energy_above_hull_meV_per_atom": 69, "magnetic_order": "none"}, "notes_on_the_results": {"notes": ["The rest of the states lies in shells that aren't named, such as most elements' outer s, or in no orbital, as between the atoms. At the conduction-band bottom it is so large that the named shells are a poor description. Most metals' empty p shells aren't projected on, so their neighbours' counts and shares take in part of that weight.", "The remaining notes are on the crystal's structure and ground state.", "At its size, the gap in r²SCAN is typically 20 to 40% too narrow, by our tests, and can be under half the real one."]}, "run_times": {"this_property": ["Our DFT code, r²SCAN single point with density of states (10 atoms, 196 k-points, 1,568-point k-mesh for the density of states): 67 s on 16 vCPUs (AMD EPYC)."]}}